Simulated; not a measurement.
{"formula": "Hf3FeAl12", "space_group": "P4/mmm", "property": "magnetic ground state among collinear orders", "method": {"name": "r²SCAN", "program": "dft", "known_error": "On metals of V to Ni other than oxides and halides in our tests, it told rightly whether a magnet has a net moment or is an antiferromagnet in 82 of 96, made strong magnets' net moments 14% too large on average, and gave moments to 13 of 22 that have no magnetic order. Its competing phases and elements may have used any of our builds. Put on one zero, their energies agreed within 0.13 meV per atom in nine of ten, but about one magnetic run in fifty ended in another state."}, "notes": ["The moments are spins alone, and a site's is that within a sphere whose radius is about 0.4 of its atom's shortest bond.", "A label such as Hf2 counts that element's sites, in the structure's order.", "The values with spin–orbit coupling rest on a further run, with no atom moved and the spins started along c. All the others leave it out.", "r²SCAN puts the magnetic metals Cr, Fe and Co too low in energy beside many of their compounds, so one that has been made can seem unstable, most of all where that element is among its competing phases.", "Plain r²SCAN's moments in the antiferromagnetic metals that we tested were about right where the measured ones are large, but 1 to 2 μB too high where those are about 2 μB or less. Plain r²SCAN also gives moments, small or large, to many metals that have no magnetic order."], "caution": "Some of these results are doubtful; see the notes after them.", "structure": {"cell": {"a": 4.028, "c": 15.836}, "sites": [["Hf", "1a", 0, 0, 0], ["Hf", "2g", 0, 0, 0.258], ["Fe", "1b", 0, 0, 0.5], ["Al", "1c", 0.5, 0.5, 0], ["Al", "1d", 0.5, 0.5, 0.5], ["Al", "2h", 0.5, 0.5, 0.2601], ["Al", "4i", 0, 0.5, 0.1295], ["Al", "4i", 0, 0.5, 0.3914]], "relaxed_in": "r²SCAN", "starting_structure": "a calculated one from the Alexandria database"}, "values": {"magnetic_order": "antiferromagnetic", "kind_of_order_is_decided_in_this_method": true, "net_moment_μB_per_formula_unit": 0.0, "site_moments_μB": {"Hf2": [0.05, -0.05], "Fe": [2.07, -2.07]}, "with_spin_orbit": {"sizes_of_spin_moments_μB": {"Fe": 2.06}}, "without_it_on_the_same_k_points": {"sizes_of_spin_moments_μB": {"Fe": 2.06}}, "list_of_orders": [{"order": "the ground state's order (spins opposed in half of the Fe–Fe pairs at 4.03 Å and none at 15.83 Å)", "energy_meV_per_magnetic_atom": -89}, {"order": "spins opposed in all of the Fe–Fe pairs at 4.03 Å and all at 15.83 Å", "energy_meV_per_magnetic_atom": -84}, {"order": "spins opposed in all of the Fe–Fe pairs at 4.03 Å and none at 15.83 Å", "energy_meV_per_magnetic_atom": -75}, {"order": "spins opposed in half of the Fe–Fe pairs at 4.03 Å and all at 15.83 Å", "energy_meV_per_magnetic_atom": -73}, {"order": "parallel spins", "energy_meV_per_magnetic_atom": 0}]}, "ground_state": {"method": "r²SCAN", "program": "dft", "energy_above_hull_meV_per_atom": 63}, "notes_on_the_results": {"notes": ["By their coarse meshes of k-points, the list's energies can be several meV off.", "Spins are opposed in half of the Fe–Fe pairs at 4.03 Å and in all at 5.70 Å. The spins form alternating (100) layers, 4.0 Å apart.", "This is the lowest state found from 11 collinear starts. The list's distances and energies, per Fe, are from rougher runs with fewer k-points, on the structure relaxed from parallel spins. With the two compared states relaxed and with the full k-points, this state lies 83 meV per Fe below parallel spins. The list leaves out further states, from +1.5 up.", "By our own fit to the orders' energies, the Fe–Fe pairs at 4.03 Å favour opposed spins, yet this order has half of them parallel. So a non-collinear order, which this search leaves out, may be lower."]}}